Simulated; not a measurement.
{"material": "LaCu5", "space_group": "P6/mmm (191)", "method": "Plane-wave PAW DFT in our DFT code, on a perfect, fully ordered crystal, which may really be disordered, or stable only at another pressure or temperature. The main method, r²SCAN, relaxed it at 0 K within its space group, and searched its primitive cell for a lower electronic or magnetic state. Its Fermi surface is in r²SCAN, PBEsol, LAK (the meta-GGA of Lebeda, Aschebrock and Kümmel), HSE06 and r²SCAN with spin–orbit coupling, all from that structure and any moments, with no further search. Spin–orbit coupling is left out unless it's named. The interpolated bands were cut into sheets at a row of energies, for a thermal mean at 295 K, and Chambers's formula was summed over the electrons' semiclassical orbits on them, without magnetic breakdown. Except in any section on phonons, the scattering isn't calculated. Every state is assumed to have either the same mean free path λ or the same relaxation time, whose size then cancels from the weak-field Hall coefficient. In r²SCAN, PBEsol, LAK, HSE06 and r²SCAN with spin–orbit coupling the sheets are the program's coarser ones, since the run with the usual ones failed. The Hall tensors for assumed scattering in r²SCAN, PBEsol, LAK, HSE06 and r²SCAN with spin–orbit coupling, at 295 K, and any bands' parts of them, come instead from further runs, in which our own code summed the weak-field limit of Chambers's formula over the sheets' triangles, with no orbits. Those sheets were cut at the usual accuracy, though in PBEsol, LAK, HSE06 and r²SCAN with spin–orbit coupling without the program's optional refinement.", "definitions": "The Hall tensor R is that of E = (R B) × J, and is negative for electrons. Its mean is a third of its trace. The Hall density is 1/|eR|, from that mean, and counts the carriers only for a single round pocket. ρλ is the resistivity times an equal path, and its mean is that of the mean conductivity. The Hall mobility is the size of the mean R over the mean resistivity, so in an anisotropic metal it mixes directions. It's left out where the anisotropy is extreme, or puts it above the mobility for every choice of axes. The ballistic conductance is per area of the named plane. x lies along a, y in the plane of a and b, and z at right angles to both.", "tests": "Our tests, as shares of a Hall tensor's largest component (or of 0.5e-10 m³/C, if that is more), for assumed scattering: in the main method, finer meshes and sheets moved about 4,000 metals' tensors at 0 K by a median 0.3%, about one in 100 by over 10%, and the worst by 56%. Our own sum over the triangles stands in for the orbits where the usual sheets failed, where ρλ differs over tenfold between directions, or where the tensors at 0 and 295 K lie very far apart. In PBEsol, VASP with BoltzTraP2 repeated 131 cells of up to 8 atoms within a median 2.5% for equal paths and 5% for equal times, though a tenth were over about 20% off, and the worst 73%. The finer settings moved the mean transverse magnetoresistance at 100 T nm by a median 0.3% of itself and up to 20%, where it's over 0.001%. HSE06's k-mesh is twice as coarse as the others', and neither it nor the phonons' meshes were tested.", "lab_check": "Our Hall coefficients missed their lab check, which was fixed beforehand for equal paths. In 15 nonmagnetic compounds at room temperature, two of them silicides and none an aluminide, the main method's differed from the measured ones by a median 59%, with one sign wrong, and 5 of 14 elements' signs were wrong too. For equal times the compounds' differed by 57%, with no sign wrong. With the phonons' own scattering they differed by 39%, with no sign wrong, in the 14 that gave a value. Most of the measurements are of films or were read off figures, and three doubtful ones were left out. Other studies of three of our worst misses, which we looked for only afterwards, differ from those used by up to tenfold and lie nearer to ours, so these figures may overstate our errors up to twofold.", "series": ["Crystals in P6/mmm with 2+3 Cu and 1 X in the primitive cell: Hall coefficients", "Crystals in P6/mmm with 1 La and 2+3 X in the primitive cell: Hall coefficients"], "doubts": ["Some of these results are doubtful; see the notes after them."], "with_the_phonons'_scattering": "Its phonons weren't calculated, so its stability is unchecked too.", "Hall_coefficient_at_295_K_for_assumed_scattering_1e-10_m3_C": {"r²SCAN": {"equal_mean_free_paths": {"field along a": -0.668, "field along c": -7.24, "mean": -2.86}, "equal_relaxation_times": {"field along a": 0.407, "field along c": -9.76, "mean": -2.98}}, "PBEsol": {"equal_mean_free_paths": {"field along a": -0.624, "field along c": -7.68, "mean": -2.98}, "equal_relaxation_times": {"field along a": 0.596, "field along c": -9.77, "mean": -2.86}}, "LAK": {"equal_mean_free_paths": {"field along a": -0.658, "field along c": -7.73, "mean": -3.02}, "equal_relaxation_times": {"field along a": 0.472, "field along c": -10.0, "mean": -3.03}}, "HSE06": {"equal_mean_free_paths": {"field along a": -0.305, "field along c": -8.01, "mean": -2.87}, "equal_relaxation_times": {"field along a": 0.158, "field along c": -12.2, "mean": -3.97}}, "r²SCAN with spin–orbit coupling": {"equal_mean_free_paths": {"field along a": -0.719, "field along c": -7.69, "mean": -3.04}, "equal_relaxation_times": {"field along a": 0.504, "field along c": -10.4, "mean": -3.14}}}, "its_mean_for_equal_paths": {"sign": "All 5 methods with a value have it negative, though they share that assumption.", "range_across_methods_1e-10_m3_C": 0.18, "as_percent_of_their_mean_size": 6.1}, "from_that_mean": {"r²SCAN": {"sign": "as of electrons", "Hall_density_1e22_per_cm3": 2.18, "Hall_density_per_atom": 0.339, "Hall_mobility_for_each_nm_of_path_cm2_V_s": 2.83}, "PBEsol": {"sign": "as of electrons", "Hall_density_1e22_per_cm3": 2.1, "Hall_density_per_atom": 0.326, "Hall_mobility_for_each_nm_of_path_cm2_V_s": 2.94}, "LAK": {"sign": "as of electrons", "Hall_density_1e22_per_cm3": 2.07, "Hall_density_per_atom": 0.322, "Hall_mobility_for_each_nm_of_path_cm2_V_s": 2.95}, "HSE06": {"sign": "as of electrons", "Hall_density_1e22_per_cm3": 2.17, "Hall_density_per_atom": 0.337, "Hall_mobility_for_each_nm_of_path_cm2_V_s": 2.84}, "r²SCAN with spin–orbit coupling": {"sign": "as of electrons", "Hall_density_1e22_per_cm3": 2.05, "Hall_density_per_atom": 0.319, "Hall_mobility_for_each_nm_of_path_cm2_V_s": 2.93}}, "by_band_in_r²SCAN_for_equal_paths": {"about": "The bands near the Fermi level, upwards in energy, but for those with next to no part. Two that a screw axis sticks together on a face of the zone count as one.", "bands": [{"percent_of_the_conductivity": 38.2, "part_of_the_mean_Hall_coefficient_1e-10_m3_C": 0.649}, {"percent_of_the_conductivity": 51.9, "part_of_the_mean_Hall_coefficient_1e-10_m3_C": -2.76}, {"percent_of_the_conductivity": 5.8, "part_of_the_mean_Hall_coefficient_1e-10_m3_C": -0.387}, {"percent_of_the_conductivity": 4.1, "part_of_the_mean_Hall_coefficient_1e-10_m3_C": -0.363}]}, "magnetoresistance": {"about": "The rise of the resistivity in a field, in % and to no finer than 0.001, for equal paths. It depends only on the field times the path. A mean is over fields and currents along x, y and z. These values have no lab check.", "transverse_mean": {"r²SCAN": {"100 T nm": 2.4, "1000 T nm": 54.0}, "PBEsol": {"100 T nm": 2.3, "1000 T nm": 55.0}, "LAK": {"100 T nm": 2.4, "1000 T nm": 55.0}, "HSE06": {"100 T nm": 2.2, "1000 T nm": 54.0}, "r²SCAN with spin–orbit coupling": {"100 T nm": 2.1, "1000 T nm": 52.0}}, "longitudinal_mean": {"r²SCAN": {"100 T nm": 1.1, "1000 T nm": 17.0}, "PBEsol": {"100 T nm": 1.0, "1000 T nm": 17.0}, "LAK": {"100 T nm": 1.1, "1000 T nm": 17.0}, "HSE06": {"100 T nm": 0.98, "1000 T nm": 17.0}, "r²SCAN with spin–orbit coupling": {"100 T nm": 0.88, "1000 T nm": 16.0}}, "in_r²SCAN_at_100_T_nm": {"field along x": {"current along x": 1.4, "current along y": 3.1, "current along z": 2.0}, "field along y": {"current along x": 3.1, "current along y": 1.5, "current along z": 2.0}, "field along z": {"current along x": 2.2, "current along y": 2.2, "current along z": 0.5}}}, "Fermi_surface": {"r²SCAN": {"rho_lambda_1e-16_ohm_m2": {"along a": 13.6, "along c": 6.64, "mean": 10.1}, "mean_speed_1e5_m_s": 5.41, "ballistic_conductance_1e15_S_m2": {"(0001)": 0.915, "(10-10)": 0.587, "(11-20)": 0.599, "(10-11)": 0.842}}, "PBEsol": {"rho_lambda_1e-16_ohm_m2": {"along a": 13.5, "along c": 6.75, "mean": 10.1}, "mean_speed_1e5_m_s": 5.06, "ballistic_conductance_1e15_S_m2": {"(0001)": 0.904, "(10-10)": 0.591, "(11-20)": 0.601, "(10-11)": 0.836}}, "LAK": {"rho_lambda_1e-16_ohm_m2": {"along a": 13.8, "along c": 6.74, "mean": 10.2}, "mean_speed_1e5_m_s": 5.38, "ballistic_conductance_1e15_S_m2": {"(0001)": 0.903, "(10-10)": 0.582, "(11-20)": 0.592, "(10-11)": 0.831}}, "HSE06": {"rho_lambda_1e-16_ohm_m2": {"along a": 14.2, "along c": 6.44, "mean": 10.1}, "mean_speed_1e5_m_s": 6.18, "ballistic_conductance_1e15_S_m2": {"(0001)": 0.929, "(10-10)": 0.574, "(11-20)": 0.582, "(10-11)": 0.849}}, "r²SCAN with spin–orbit coupling": {"rho_lambda_1e-16_ohm_m2": {"along a": 14.1, "along c": 6.8, "mean": 10.4}, "mean_speed_1e5_m_s": 5.29, "ballistic_conductance_1e15_S_m2": {"(0001)": 0.893, "(10-10)": 0.57, "(11-20)": 0.582, "(10-11)": 0.819}}}, "at_0_K": {"Hall_coefficient_1e-10_m3_C": {"r²SCAN": {"equal_mean_free_paths": {"field along a": -0.671, "field along c": -8.27, "mean": -3.2}, "equal_relaxation_times": {"field along a": 0.284, "field along c": -10.1, "mean": -3.18}}}, "largest_change_of_a_component_with_finer_meshes_and_sheets_in_r²SCAN": {"equal_mean_free_paths": {"1e-10_m3_C": 0.005, "percent_of_the_largest_component": 0.1}, "equal_relaxation_times": {"1e-10_m3_C": 0.017, "percent_of_the_largest_component": 0.2}}}, "copper_calculated_likewise": {"Hall_coefficient_at_295_K_1e-10_m3_C": {"with_the_phonons'_scattering": {"r²SCAN": -0.399, "PBEsol": -0.389, "RPBE": -0.477}, "equal_mean_free_paths": {"r²SCAN": -0.357, "PBEsol": -0.358, "LAK": -0.35, "HSE06": -0.375}, "equal_relaxation_times": {"r²SCAN": -0.452, "PBEsol": -0.453, "LAK": -0.444, "HSE06": -0.472}}, "transverse_magnetoresistance_at_100_T_nm_percent": {"r²SCAN": 0.027, "PBEsol": 0.027, "LAK": 0.027, "HSE06": 0.028}}, "structure_in_r²SCAN": {"conventional_cell": {"lengths_A": [5.154, 5.154, 4.0525], "angles_deg": [90.0, 90.0, 120.0]}, "primitive_vectors_A": [[5.154, 0.0, 0.0], [-2.577, 4.4635, 0.0], [0.0, 0.0, 4.0525]], "fractional_sites": [["La", 0.0, 0.0, 0.0], ["Cu", 0.3333, 0.6667, 0.0], ["Cu", 0.6667, 0.3333, 0.0], ["Cu", 0.5, 0.0, 0.5], ["Cu", 0.0, 0.5, 0.5], ["Cu", 0.5, 0.5, 0.5]]}, "notes_on_the_results": {"doubts": ["In HSE06 the program warned of a possible lower state, with a gap or unpaired spins, though true metals can get that warning too. None was searched for.", "For a field along at least one axis, the Hall coefficient's sign depends on the scattering.", "In r²SCAN its ρλ differs 2.1-fold between directions, so a polycrystal's Hall coefficient can lie far from this mean."]}, "run_times": ["r²SCAN relaxation of the crystal, with a search for lower electronic states, in our DFT code (6 atoms): 60 s on 32 vCPUs (Intel Xeon).", "r²SCAN Fermi sheets at 295 K, with their orbits in a magnetic field, in our DFT code, in which at least one calculation stopped for want of memory: 33 s on 16 vCPUs (Intel Xeon).", "r²SCAN Fermi sheets at 295 K, with their orbits in a magnetic field, in our DFT code (6 atoms): 97 s on 16 vCPUs (AMD EPYC).", "r²SCAN Fermi sheets at 0 K, with their orbits in a magnetic field, in our DFT code, 2 runs (6 atoms): 48 to 145 s each on 16 vCPUs (Intel Xeon).", "PBEsol Fermi sheets at 295 K, with their orbits in a magnetic field, in our DFT code, in which at least one calculation stopped for want of memory: 69 s on 16 vCPUs (Intel Xeon).", "PBEsol Fermi sheets at 295 K, with their orbits in a magnetic field, in our DFT code (6 atoms): 51 s on 16 vCPUs (Intel Xeon).", "LAK Fermi sheets at 295 K, with their orbits in a magnetic field, in our DFT code, in which at least one calculation stopped for want of memory: 68 s on 16 vCPUs (Intel Xeon).", "LAK Fermi sheets at 295 K, with their orbits in a magnetic field, in our DFT code (6 atoms): 105 s on 16 vCPUs (Intel Xeon).", "HSE06 Fermi sheets at 295 K, with their orbits in a magnetic field, in our DFT code, in which at least one calculation stopped for want of memory: 54 s on 16 vCPUs (Intel Xeon).", "HSE06 Fermi sheets at 295 K, with their orbits in a magnetic field, in our DFT code (6 atoms): 120 s on 16 vCPUs (Intel Xeon).", "r²SCAN with spin–orbit coupling Fermi sheets at 295 K, with their orbits in a magnetic field, in our DFT code, in which at least one calculation stopped for want of memory: 120 s on 16 vCPUs (Intel Xeon).", "r²SCAN with spin–orbit coupling Fermi sheets at 295 K, with their orbits in a magnetic field, in our DFT code (6 atoms): 53 s on 16 vCPUs (AMD EPYC 9755).", "r²SCAN Fermi sheets at 295 K, for the sum over their triangles, in our DFT code (6 atoms): 170 s on 16 vCPUs (Intel Xeon 6975P-C).", "PBEsol Fermi sheets at 295 K, for the sum over their triangles, in our DFT code (6 atoms): 22 s on 16 vCPUs (AMD EPYC).", "LAK Fermi sheets at 295 K, for the sum over their triangles, in our DFT code (6 atoms): 50 s on 16 vCPUs (Intel Xeon).", "HSE06 Fermi sheets at 295 K, for the sum over their triangles, in our DFT code (6 atoms): 55 s on 16 vCPUs (Intel Xeon).", "r²SCAN with spin–orbit coupling Fermi sheets at 295 K, for the sum over their triangles, in our DFT code (6 atoms): 37 s on 16 vCPUs (AMD EPYC)."]}